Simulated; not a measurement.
{"formula": "RbCoZrS3", "space_group": "P2_1/m", "property": "effective masses", "method": {"name": "r²SCAN without spin–orbit coupling or phonons, as the bare bands' conductivity masses, averaged over each edge's carriers at 300 K", "program": "The DFT code and BoltzTraP2 26.3.1", "known_error": "We have no test on magnets or on bands as narrow as its holes', whose masses depend strongly on the functional, and whose real carriers often hop as small polarons."}, "notes": ["A carrier's mass is the harmonic mean over directions.", "The distance to the next band is the least at one k-point, among the states within 0.1 eV of the edge.", "The moments are held in their order, which a real crystal may have lost at 300 K. Another order, even of nearly the same energy, can halve or double a heavy mass.", "Coordinates of k are in the reciprocal axes of the conventional cell.", "The remaining notes are on the crystal's structure and ground state.", "r²SCAN's large moments can open a gap in a chalcogenide or pnictide of Fe, Co or Ni that is really a metal, as FeSe is, though a real gap may also be over twice as wide.", "r²SCAN can choose the wrong magnetic order, or give one to a crystal that really has none."], "caution": "Some of these results are doubtful; see the notes after them.", "structure": {"cell": {"a": 8.825, "b": 3.722, "c": 9.377, "beta": 113.52}, "sites": [["Rb", "2e", 0.2262, 0.25, 0.2491], ["Co", "2e", 0.0806, 0.25, 0.6063], ["Zr", "2e", 0.6871, 0.25, 0.1627], ["S", "2e", 0.1231, 0.25, 0.8623], ["S", "2e", 0.5268, 0.25, 0.8542], ["S", "2e", 0.7954, 0.25, 0.4562]], "relaxed_in": "r²SCAN", "starting_structure": "a calculated one from the Alexandria database"}, "values": {"electron_mass_mₑ": 0.76, "electron_masses_by_direction_mₑ": {"along b": 0.37, "at 15° from the normal to the bc plane": 1.0, "at 15° from c": 3.2}, "electron_density_of_states_mass_mₑ": 1.0, "effective_density_of_conduction_states_at_300_K_per_cm3": 2.5e+19, "conduction_bottom_at": "zone-boundary point k = (0, 0, 0.5)", "distance_to_the_next_conduction_band_of_its_spin_eV": 0.24, "hole_mass_mₑ": 5.8, "hole_masses_by_direction_mₑ": {"along b": 2.2, "at 19° from the normal to the ab plane": 29, "at 19° from a": 35}, "hole_density_of_states_mass_mₑ": 10, "effective_density_of_valence_states_at_300_K_per_cm3": 8e+20, "valence_top_at": "near k = (0.1, 0.1, 0.12)", "distance_to_the_next_valence_band_of_its_spin_eV": 0.44}, "ground_state": {"method": "r²SCAN", "program": "dft", "energy_above_hull_meV_per_atom": 0, "magnetic_order": "antiferromagnetic"}, "notes_on_the_results": {"notes": ["HSE06 puts the valence top at Γ, so the holes' masses may differ from these.", "The gap of these bands, 0.56 eV, is well under HSE06's, 1.05, but HSE06 can overstate the gaps of such compounds, so either may be the nearer.", "The real crystal may be a metal, without these band edges.", "The remaining notes are on the crystal's structure and ground state.", "Against the structure on which the magnetic orders were first compared, the lowest one's relaxation shifts atoms by up to 0.10 Å."]}, "run_times": {"this_property": ["r²SCAN single point with band energies, 7 runs (12 atoms, 144 k-points, spin-polarised): from 27 s (bands at 1 k-point) to 93 s (bands at 252 k-points) on 16 vCPUs, summing to 6.6 min.", "BoltzTraP2, band interpolation and Boltzmann transport (12 atoms, 6 bands, 718 irreducible k-points): 26 s on 4 vCPUs (Intel Xeon).", "Together these used 1.8 vCPU-hours."]}}